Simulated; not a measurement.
{"formula": "KGe3SbO9", "space_group": "P-6c2", "property": "orbital make-up of the electronic states", "method": {"name": "r²SCAN, with Löwdin's projections of the states", "program": "our DFT code", "known_error": "In our tests on 61 crystals, our DFT code and VASP agreed within 0.05 eV on a centre and 1 point on a share nine times in ten, but another choice of orbitals often changes a share by 10 to 60% of itself, and typically moves a centre by 0.1 eV, or by 0.3 for an early metal's d and 0.7 for a metal's p."}, "notes": ["Our DFT code projects the states on free atoms' orbitals, made orthogonal by Löwdin's method, and our own script averages over energy, so counts and shares are approximate.", "A shell's centre is the mean energy of the middle 80% of its filled states, over all its element's atoms, and its marks are the means around their 10% and 90% points. Its count includes its share of the bonds, so a formally empty shell has one too.", "What a shell has below the lowest energy that is counted, as in the 2s bands of N, O and F, is left out, so its count can be short.", "Energies are from the valence-band top, and states are counted down to −12 eV, or −17 for K 3p, Ge 4s and Sb 5s. A shell may have gaps between its marks, so its centre is a mean and needn't be a level. Weight in a distant band can pull a mark far out, and the centre too.", "The shares of the highest filled and the lowest empty state are means over any states that are degenerate with them. Those within 0.3 eV can differ, since a flatter band nearby can outweigh that state.", "These states are calculated without spin–orbit coupling, which would split Sb 5p.", "The remaining notes are on the crystal's structure and ground state.", "The gap in r²SCAN is typically 20 to 30% too narrow, by our tests."], "caution": "Some of these results are doubtful; see the notes after them.", "values": {"filled_shells": {"K 3p": {"electrons_per_atom": 6.0, "centre_eV": -10.6, "lower_mark_eV": -10.7, "upper_mark_eV": -10.6}, "Ge 4s": {"electrons_per_atom": 0.5, "centre_eV": -7.29, "lower_mark_eV": -9.0, "upper_mark_eV": -4.5}, "Ge 4p": {"electrons_per_atom": 1.0, "centre_eV": -3.96, "lower_mark_eV": -6.1, "upper_mark_eV": -1.9}, "Sb 5s": {"electrons_per_atom": 0.6, "centre_eV": -8.19, "lower_mark_eV": -9.5, "upper_mark_eV": -5.2}, "Sb 5p": {"electrons_per_atom": 1.1, "centre_eV": -4.67, "lower_mark_eV": -7.1, "upper_mark_eV": -2.3}, "O 2p": {"electrons_per_atom": 5.1, "centre_eV": -2.15, "lower_mark_eV": -6.0, "upper_mark_eV": -0.4}}, "shares_within_0.3_eV_of_the_valence_band_top_percent": {"O 2p": 99, "the rest": 1}, "shares_within_0.3_eV_of_the_conduction_band_bottom_percent": {"Ge 4s": 23, "O 2p": 18, "Sb 5s": 16, "Ge 4p": 1, "the rest": 42}, "shares_of_the_highest_filled_state_percent": {"O 2p": 99, "the rest": 1}, "shares_of_the_lowest_empty_state_percent": {"Ge 4s": 23, "O 2p": 16, "Sb 5s": 15, "the rest": 45}}, "structure": {"cell": {"a": 6.965, "c": 10.084}, "sites": [["K", "2a", 0, 0, 0], ["Ge", "6k", 0.4529, 0.0399, 0.25], ["Sb", "2c", "1/3", "2/3", 0], ["O", "6k", 0.3989, 0.2616, 0.25], ["O", "12l", 0.1061, 0.424, 0.108]], "relaxed_in": "r²SCAN", "starting_structure": "a calculated one from the Open Quantum Materials Database"}, "ground_state": {"method": "r²SCAN", "program": "our DFT code", "energy_above_hull_meV_per_atom": 19, "magnetic_order": "none"}, "notes_on_the_results": {"notes": ["The highest energy at which K 3p holds most of the states is −10.55 eV, and the next band begins 0.85 eV above that.", "The rest of the states lies in shells that aren't named, such as most elements' outer s, or in no orbital, as between the atoms. At the conduction-band bottom it is so large that the named shells are a poor description. Most metals' empty p shells aren't projected on, so their neighbours' counts and shares take in part of that weight."]}, "run_times": {"this_property": ["Our DFT code, r²SCAN single point with density of states (28 atoms, 48 k-points, 486-point k-mesh for the density of states): 92 s on 16 vCPUs (Intel Xeon)."]}}